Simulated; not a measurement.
{"formula": "Sc3IrCu2", "space_group": "P-3m1", "property": "optical response and colour of a metal", "method": {"name": "r²SCAN", "program": "dft", "known_error": "In our tests on 21 metals, its reflectance near 633 nm missed the measured one by 4 percentage points in the median, but by 19 to 28 in copper, TiN and AuAl₂, and in an earlier test by 38 in VN."}, "notes": ["The spectrum is that of independent particles, without local fields or spin–orbit coupling. The free electrons' damping isn't calculated, but taken as 0.1 eV. The transitions between bands are smeared by 0.1 eV, and their lifetimes, which would smooth peaks and dips, are left out.", "A reflectance is a flat surface's at normal incidence, and the colour is that of its mirror reflection in daylight. They and ε are means over polarisations. The film is free-standing and has that mean ε, and the sunlight is AM1.5G. The sphere is far smaller than the wavelength, and a value for a range is a mean over photon energy. The dip is the lowest clear local minimum from 390 to 750 nm, and its place is only rough.", "r²SCAN puts the filled d bands of Cu too high, so any transitions from them begin too low, in a true metal by some tenths of an eV.", "The lowest plasmon is taken as the first energy at which ε₁ rises through zero with an ε₂ under 2, or under 5 if that zero is sharp. The strongest peak of energy loss can lie far higher. Over 8 eV ε₁ often grazes zero, so the plasmon can be many eV wide, and another zero could have counted. Its energy hasn't been tested against measurement."], "values": {"unscreened_plasma_energy_of_free_electrons_eV": 4.15, "least_unscreened_plasma_energy_over_polarisations_eV": 3.94, "polarisation_of_plasmon_and_onset": "none, as they are those of the mean ε", "lowest_plasmon_eV": 13.27, "interband_onset_eV": null, "reflectance_percent": {"450 nm": 34, "550 nm": 45, "633 nm": 43, "650 nm": 44}, "permittivity_at_633_nm": {"ε1": -0.45, "ε2": 10}, "dip_in_reflectance": {"wavelength_nm": 390, "reflectance_percent": 32}, "interband_ε2": {"0.5 eV": 71, "0.75 eV": 39, "1 eV": 26, "1.25 eV": 14, "1.5 eV": 9.8, "2 eV": 10, "3 eV": 8.2, "5 eV": 11}, "plasmonic_quality_−ε1/ε2_at_633_nm": 0.04, "colour_CIELAB": {"L*": 71, "a*": -1, "b*": 11, "C*": 11}, "sunlight_absorbed_by_an_opaque_piece_percent": 43, "daylight_through_a_10_nm_film_percent": 41, "width_of_hyperbolic_range_eV": 0.0, "absorption_of_a_small_sphere_in_water_um2_per_um3": {"400 to 700 nm": 22, "700 to 1350 nm": 8.6}, "mean_interband_ε2_from_800_to_2500_nm": 28}, "structure": {"cell": {"a": 4.561, "c": 11.196}, "sites": [["Sc", "2c", 0, 0, 0.2476], ["Sc", "2d", "1/3", "2/3", 0.0833], ["Sc", "2d", "1/3", "2/3", 0.586], ["Ir", "2d", "1/3", "2/3", 0.8338], ["Cu", "1a", 0, 0, 0], ["Cu", "1b", 0, 0, 0.5], ["Cu", "2d", "1/3", "2/3", 0.3335]], "relaxed_in": "r²SCAN", "starting_structure": "a calculated one from the Alexandria database"}, "ground_state": {"method": "r²SCAN", "program": "dft", "energy_above_hull_meV_per_atom": 0, "magnetic_order": "none"}, "notes_on_the_results": {"notes": ["The free electrons' plasma energy is 4.15 eV (4.3 across c and 3.9 along c). The mean ε₁ first rises through zero at 2.03 eV, but with an ε₂ of 11 that is too damped to count as a plasmon. The lowest zero that is sharp, or has little loss, is the plasmon at 13.27 eV.", "Up to 8 eV, the mean ε₂ of the transitions between bands has a local peak of 14 at 4.6 eV. It is already over 1 at 0.3 eV, the lowest energy that is looked at, so no onset is given. A clear window, in which it stays under 1 just above the plasmon, is looked for only where the plasmon lies under 5 eV.", "Between 0.5 and 5 eV, a small sphere of it in water absorbs with its most prominent peak at 2.41 eV, where its cross-section for each volume is 27 μm² per μm³ and ε is −0.06 + 7.9i. By 5 eV that cross-section has risen further, to 44. The sphere's plasmon needs ε₁ near −3.5 and a small ε₂.", "From 1.98 eV to 2.08 eV, ε₁ is negative for one polarisation and positive for another, and that is the widest of several such stretches. But to count as hyperbolic it has to be larger in size than ε₂ in both, and no such range is 0.05 eV wide. Within that stretch it comes nearest at 2.04 eV, where ε is 0.26 + 11i across c and −0.41 + 10i along c."]}, "run_times": {"this_property": ["r²SCAN single point with independent-particle optics (12 atoms, 400 k-points, 191 bands, k·p interpolation between the k-points): 3.5 min on 4 vCPUs (AMD EPYC)."]}}